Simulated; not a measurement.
{"formula": "LaMn2Si2", "space_group": "I4/mmm", "property": "plasma frequency and Fermi velocity", "method": {"name": "r²SCAN", "program": "The DFT code and BoltzTraP2 26.3.1", "known_error": "In our tests on 28 metals, its plasma frequencies missed the measured ones by 13% in the median and were mostly too high, most of all in the magnets Fe and FeSn, at 1.7 and 2.6 times the measured."}, "notes": ["BoltzTraP2 interpolated the bands from 210 irreducible k-points. The sums over the Fermi surface are at 300 K, without spin–orbit coupling. The plasma frequency is Drude's, unscreened. All electrons are taken to have one mean free path λ, which isn't calculated. Correlations that make electrons heavier are left out.", "These are the figures of the magnetic order that is given, and can change much with that order.", "The remaining notes are on the crystal's structure and ground state.", "r²SCAN can give a metal moments that are too large, or that the real one lacks, and can choose the wrong order.", "r²SCAN's large moments on Mn made several metals' volumes over 5% too large in our tests."], "caution": "The crystal's structure or ground state is in some doubt; see the notes after the results.", "values": {"plasma_frequency_eV": 2.47, "rms_fermi_velocity_1e5_m_per_s": 2.76, "resistivity_times_mean_free_path_1e-16_ohm_m2": 22.7, "lowest_plasma_frequency_eV": 2.23, "highest_plasma_frequency_eV": 2.9, "resistivity_times_mean_free_path_along_best_axis_1e-16_ohm_m2": 17.0, "resistivity_times_mean_free_path_along_worst_axis_1e-16_ohm_m2": 27.2}, "structure": {"cell": {"a": 4.197, "c": 10.499}, "sites": [["La", "2a", 0, 0, 0], ["Mn", "4d", 0, 0.5, 0.25], ["Si", "4e", 0, 0, 0.3812]], "relaxed_in": "r²SCAN", "starting_structure": "a measured one from the Crystallography Open Database"}, "ground_state": {"method": "r²SCAN", "program": "dft", "energy_above_hull_meV_per_atom": 0, "magnetic_order": "antiferromagnetic"}, "notes_on_the_results": {"notes": ["The plasma frequency is 2.23 eV in the ab plane and 2.90 along c, with a root mean square of 2.47.", "The resistivity times λ is 27.2 × 10⁻¹⁶ Ω m² in the ab plane and 17.0 along c, with a harmonic mean of 22.7.", "The remaining notes are on the crystal's structure and ground state.", "Learned potentials relaxed some other structures of this formula and put them higher, and DFT didn't calculate them, so one may still be lower."]}, "run_times": {"this_property": ["r²SCAN single point with band energies (5 atoms, 1,152 k-points, bands at 89 k-points, spin-polarised): 21 s on 4 vCPUs (AMD EPYC).", "r²SCAN single point with band energies, 2 runs (5 atoms, 1,152 k-points, spin-polarised): 11 s (bands at 210 k-points) and 12 s (bands at 320 k-points) on 16 vCPUs (AMD EPYC).", "BoltzTraP2, band interpolation and Boltzmann transport, 2 runs (5 atoms, 6 bands): 5 s (89 irreducible k-points) and 5 s (210 irreducible k-points) on 4 vCPUs (Intel Xeon).", "Together these used 8.2 vCPU-minutes."]}}